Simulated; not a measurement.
{"material": "amorphous Hf₀.₈In₀.₂O₁.₉ on GaN", "family": "amorphous insulators on GaN and silicon carbide", "design": {"channel": "GaN", "host": "Hf", "guest": "In", "share": 0.2, "nitrogen": 0}, "what": "one cell of amorphous Hf₀.₈In₀.₂O₁.₉", "formula": "Hf32In8O76", "method": "Quenched from the melt with the learned potential PET-MAD, which also gave the vibrations, and relaxed with its cell in r²SCAN (our DFT code). The gap with vibrations is from one snapshot, so its difference from the gap at rest is noisy. A gap is at Γ. It passes over one filled level for every 20 anions, and up to as many empty ones that are spread over fewer than ten atoms. The optical permittivity is from r²SCAN in VASP.", "check_against_measurements": {"summary": "Barriers for holes were compared with 18 photoemission values from three groups, mostly of simple oxides on GaN. A change of insulator within one group's values was 0.63 eV off, against 1.03 eV for predicting no change, but among the metal oxides alone it was hardly better than predicting no change. Barriers for electrons failed the same check (1.6 eV off, no better than no change), and oxynitrides, the interface's own dipole and the other properties are unchecked.", "properties": {"barrier for holes": {"bar": "missed, with an error in a change of 0.63 eV, where 0.5 was allowed and predicting no change gives 1.03", "least_change_taken_as_resolved": "0.65 eV"}}, "failed": {"barrier for electrons": "an error in a change of 1.63 eV, against a bar of 0.50 and 1.60 for predicting no change"}}, "known_limit": "Against 12 measured cases on GaN and SiC, ten of this method's conduction edges were within about 0.8 eV, as often high as low. MgO's was about 3 eV too low, and that of an oxide of Al and Ti 1.5 eV too high. So a change in the barrier for electrons between insulators was no better than predicting none.", "caveats": ["By our own rule, a cell is partly crystallised if its cations' strongest Bragg peak is over half a perfect crystal's. Glassy ones have 0.15 to 0.4 of it, and some lie between.", "The hybrid's gaps of these glasses can miss those of real films by about 2 eV either way. Silica's is 9.9 eV against a measured 8.9 (Afanas'ev and Stesmans, 2000), and MgO's barriers on GaN are 2.3 eV for holes and 0.1 for electrons, against a measured 1.2 and 2.8 (Supardan and colleagues, 2019)."], "quench_ps": 13.8, "partly_crystallised": false, "density_g_cm3": 8.578, "optical_permittivity_zz": 4.092, "gap_ev": {"r2scan": 3.415, "hse06": 4.481, "dielectric_dependent_pbe0": 5.176, "dielectric_dependent_pbe0_with_vibrations": 4.94}, "cations": {"Hf": {"anions_around": 6.5, "median_bond_angstrom": 2.108}, "In": {"anions_around": 5.5, "median_bond_angstrom": 2.149}}, "largest_force_left_ev_angstrom": 0.063, "structure_from_learned_potential": {"lattice_angstrom": [[11.49, 0.0, 0.0], [0.0, 11.49, 0.0], [0.0, 0.0, 11.49]], "sites_fractional": [["O", 0.8232, 0.5407, 0.1176], ["In", 0.9759, 0.1762, 0.3772], ["O", 0.4511, 0.2289, 0.3507], ["Hf", 0.7875, 0.502, 0.9399], ["Hf", 0.7343, 0.731, 0.5478], ["O", 0.1063, 0.285, 0.4624], ["O", 0.2588, 0.9875, 0.4077], ["Hf", 0.3433, 0.3256, 0.2431], ["Hf", 0.9051, 0.7301, 0.0813], ["O", 0.6136, 0.8326, 0.836], ["O", 0.6856, 0.0368, 0.8706], ["O", 0.627, 0.8749, 0.5531], ["O", 0.8795, 0.7844, 0.469], ["O", 0.8741, 0.7076, 0.2646], ["Hf", 0.1842, 0.5708, 0.1916], ["O", 0.1172, 0.3121, 0.9561], ["O", 0.5248, 0.6657, 0.1975], ["Hf", 0.3723, 0.0912, 0.74], ["O", 0.0567, 0.6237, 0.0865], ["O", 0.9877, 0.1081, 0.5603], ["O", 0.8099, 0.3643, 0.5977], ["In", 0.8898, 0.5124, 0.6673], ["O", 0.1317, 0.0554, 0.0769], ["Hf", 0.4645, 0.782, 0.5528], ["O", 0.2197, 0.0316, 0.6817], ["O", 0.0361, 0.1777, 0.7628], ["Hf", 0.1701, 0.4421, 0.508], ["Hf", 0.9582, 0.6129, 0.4053], ["O", 0.5089, 0.0802, 0.6273], ["Hf", 0.2531, 0.7882, 0.395], ["O", 0.6185, 0.27, 0.5175], ["Hf", 0.4545, 0.6032, 0.0345], ["Hf", 0.4457, 0.3387, 0.5247], ["O", 0.8566, 0.6597, 0.9222], ["O", 0.3222, 0.4525, 0.6149], ["Hf", 0.7248, 0.413, 0.4466], ["O", 0.2268, 0.1955, 0.2456], ["O", 0.2515, 0.85, 0.2164], ["O", 0.7204, 0.7604, 0.1051], ["O", 0.183, 0.5299, 0.8392], ["In", 0.1081, 0.2456, 0.1157], ["O", 0.6512, 0.0383, 0.093], ["In", 0.4145, 0.0629, 0.4521], ["O", 0.8228, 0.6807, 0.6937], ["Hf", 0.1414, 0.189, 0.619], ["O", 0.5518, 0.4705, 0.465], ["Hf", 0.9414, 0.8866, 0.3326], ["Hf", 0.7041, 0.6369, 0.2339], ["O", 0.7354, 0.0999, 0.628], ["O", 0.0326, 0.5436, 0.5563], ["O", 0.6142, 0.5096, 0.0122], ["O", 0.5754, 0.6654, 0.6246], ["Hf", 0.2165, 0.0187, 0.2364], ["Hf", 0.8977, 0.0734, 0.709], ["O", 0.8098, 0.909, 0.7021], ["O", 0.4343, 0.2372, 0.1139], ["O", 0.3249, 0.2021, 0.5601], ["O", 0.8, 0.5694, 0.4996], ["O", 0.115, 0.5385, 0.3543], ["Hf", 0.464, 0.5694, 0.3456], ["O", 0.4582, 0.6515, 0.8626], ["O", 0.382, 0.6506, 0.4732], ["O", 0.2557, 0.8037, 0.8593], ["O", 0.9582, 0.2604, 0.2135], ["O", 0.0563, 0.0218, 0.3144], ["O", 0.8165, 0.2115, 0.8039], ["O", 0.0019, 0.9567, 0.8068], ["O", 0.6706, 0.4646, 0.2727], ["O", 0.4074, 0.4377, 0.9239], ["Hf", 0.6663, 0.8909, 0.9919], ["Hf", 0.8161, 0.3714, 0.1963], ["Hf", 0.5438, 0.1283, 0.2052], ["O", 0.5063, 0.3687, 0.694], ["O", 0.7025, 0.4767, 0.787], ["O", 0.2016, 0.4053, 0.1674], ["O", 0.2669, 0.8031, 0.5694], ["O", 0.0585, 0.7266, 0.7566], ["O", 0.5858, 0.0554, 0.3634], ["Hf", 0.152, 0.6725, 0.9225], ["Hf", 0.9997, 0.9759, 0.9984], ["Hf", 0.5254, 0.3529, 0.0188], ["In", 0.5406, 0.5417, 0.7465], ["O", 0.944, 0.8936, 0.1541], ["O", 0.7858, 0.2583, 0.364], ["O", 0.84, 0.0251, 0.3849], ["O", 0.611, 0.2667, 0.8975], ["O", 0.8368, 0.881, 0.958], ["O", 0.0337, 0.8018, 0.9677], ["O", 0.9129, 0.1278, 0.985], ["O", 0.3024, 0.2325, 0.7992], ["O", 0.2833, 0.6355, 0.0438], ["O", 0.4283, 0.0088, 0.8788], ["O", 0.3348, 0.4252, 0.3934], ["Hf", 0.9707, 0.2901, 0.8786], ["Hf", 0.903, 0.7932, 0.8053], ["Hf", 0.4277, 0.8329, 0.8638], ["In", 0.4352, 0.8364, 0.2061], ["O", 0.4908, 0.808, 0.0327], ["O", 0.8377, 0.3404, 0.0089], ["O", 0.4441, 0.8815, 0.6954], ["O", 0.0785, 0.7705, 0.3738], ["O", 0.4366, 0.4645, 0.1688], ["O", 0.6667, 0.261, 0.1307], ["O", 0.1392, 0.3567, 0.6712], ["Hf", 0.6309, 0.9632, 0.7091], ["Hf", 0.7364, 0.1679, 0.976], ["O", 0.3118, 0.6528, 0.2787], ["O", 0.8857, 0.4632, 0.3347], ["Hf", 0.2814, 0.4033, 0.7831], ["In", 0.1661, 0.8615, 0.7059], ["Hf", 0.7124, 0.1224, 0.4556], ["In", 0.6785, 0.2955, 0.7106], ["O", 0.634, 0.6845, 0.3885], ["O", 0.4358, 0.857, 0.3929], ["O", 0.4103, 0.0191, 0.1983], ["O", 0.9283, 0.4512, 0.8317]]}, "structure_after_r2scan": {"lattice_angstrom": [[11.491, 0.037, 0.221], [0.037, 11.534, -0.037], [0.221, -0.037, 11.465]], "sites_fractional": [["O", 0.8123, 0.5406, 0.1211], ["In", 0.0007, 0.1582, 0.3791], ["O", 0.4483, 0.2351, 0.3439], ["Hf", 0.7858, 0.4976, 0.9438], ["Hf", 0.7388, 0.755, 0.5533], ["O", 0.1216, 0.2673, 0.4624], ["O", 0.2459, 0.9786, 0.3933], ["Hf", 0.3319, 0.3185, 0.234], ["Hf", 0.906, 0.7228, 0.0789], ["O", 0.6101, 0.8522, 0.8423], ["O", 0.7212, 0.0411, 0.8693], ["O", 0.6263, 0.898, 0.5597], ["O", 0.8925, 0.7839, 0.4722], ["O", 0.8816, 0.705, 0.2641], ["Hf", 0.1742, 0.5596, 0.1885], ["O", 0.1156, 0.3128, 0.9493], ["O", 0.5193, 0.6718, 0.2094], ["Hf", 0.3736, 0.081, 0.7555], ["O", 0.0521, 0.6112, 0.0803], ["O", 0.0029, 0.0974, 0.5653], ["O", 0.7867, 0.3616, 0.5929], ["In", 0.8595, 0.5099, 0.6668], ["O", 0.1419, 0.0419, 0.0616], ["Hf", 0.4662, 0.7996, 0.5532], ["O", 0.2265, 0.0197, 0.6816], ["O", 0.0495, 0.1502, 0.7731], ["Hf", 0.1459, 0.4313, 0.5083], ["Hf", 0.9472, 0.6095, 0.4075], ["O", 0.5405, 0.1247, 0.7225], ["Hf", 0.2595, 0.7865, 0.387], ["O", 0.6008, 0.2648, 0.5266], ["Hf", 0.4553, 0.6136, 0.0439], ["Hf", 0.4316, 0.334, 0.5223], ["O", 0.8454, 0.6583, 0.9249], ["O", 0.2903, 0.4236, 0.6055], ["Hf", 0.7044, 0.422, 0.4483], ["O", 0.2211, 0.1848, 0.232], ["O", 0.2835, 0.8428, 0.2097], ["O", 0.7183, 0.7726, 0.1163], ["O", 0.194, 0.5215, 0.8273], ["In", 0.0944, 0.2305, 0.1013], ["O", 0.6545, 0.0466, 0.0898], ["In", 0.4028, 0.062, 0.419], ["O", 0.8133, 0.6828, 0.6965], ["Hf", 0.1526, 0.1752, 0.6287], ["O", 0.5325, 0.4728, 0.4781], ["Hf", 0.9485, 0.8793, 0.3268], ["Hf", 0.7024, 0.6506, 0.2455], ["O", 0.7494, 0.1073, 0.6254], ["O", 0.01, 0.5344, 0.5563], ["O", 0.6083, 0.5165, 0.0123], ["O", 0.5722, 0.6853, 0.6286], ["Hf", 0.2251, 0.0076, 0.2161], ["Hf", 0.9042, 0.0683, 0.7142], ["O", 0.8153, 0.9039, 0.6946], ["O", 0.4397, 0.2374, 0.1111], ["O", 0.348, 0.1725, 0.5591], ["O", 0.7807, 0.5782, 0.5039], ["O", 0.096, 0.5216, 0.3518], ["Hf", 0.4518, 0.5508, 0.3374], ["O", 0.4638, 0.6555, 0.8713], ["O", 0.4052, 0.6719, 0.4518], ["O", 0.2622, 0.788, 0.8503], ["O", 0.9596, 0.2609, 0.226], ["O", 0.0612, 0.0101, 0.2932], ["O", 0.8406, 0.2216, 0.806], ["O", 0.0034, 0.9435, 0.8044], ["O", 0.6376, 0.4908, 0.2874], ["O", 0.4062, 0.4258, 0.9248], ["Hf", 0.6761, 0.8975, 0.996], ["Hf", 0.8186, 0.3677, 0.198], ["Hf", 0.5571, 0.1447, 0.207], ["O", 0.4771, 0.388, 0.7004], ["O", 0.6985, 0.4753, 0.7878], ["O", 0.1939, 0.3954, 0.1597], ["O", 0.2779, 0.8026, 0.5668], ["O", 0.0605, 0.7162, 0.7506], ["O", 0.5961, 0.0652, 0.3604], ["Hf", 0.1569, 0.6607, 0.917], ["Hf", 0.0043, 0.9662, 0.9928], ["Hf", 0.528, 0.3586, 0.0189], ["In", 0.5467, 0.553, 0.7439], ["O", 0.9488, 0.8841, 0.1491], ["O", 0.7526, 0.2713, 0.3495], ["O", 0.8523, 0.035, 0.3854], ["O", 0.6251, 0.2748, 0.8996], ["O", 0.842, 0.8729, 0.9567], ["O", 0.0366, 0.7889, 0.9625], ["O", 0.9156, 0.1136, 0.0105], ["O", 0.2792, 0.2264, 0.7749], ["O", 0.2798, 0.6266, 0.0424], ["O", 0.3868, 0.0038, 0.9055], ["O", 0.3263, 0.4181, 0.3876], ["Hf", 0.0007, 0.3111, 0.8321], ["Hf", 0.9048, 0.7833, 0.8023], ["Hf", 0.4281, 0.8387, 0.8716], ["In", 0.467, 0.8511, 0.2152], ["O", 0.4954, 0.8107, 0.0366], ["O", 0.8496, 0.3428, 0.0125], ["O", 0.4464, 0.9092, 0.7031], ["O", 0.0873, 0.7673, 0.3625], ["O", 0.4285, 0.4639, 0.1644], ["O", 0.6696, 0.2726, 0.1298], ["O", 0.0943, 0.3434, 0.6768], ["Hf", 0.6414, 0.9787, 0.7181], ["Hf", 0.7586, 0.1782, 0.9745], ["O", 0.294, 0.6336, 0.2845], ["O", 0.8606, 0.4692, 0.3363], ["Hf", 0.302, 0.3954, 0.7876], ["In", 0.1682, 0.8536, 0.706], ["Hf", 0.7176, 0.1321, 0.4525], ["In", 0.6615, 0.279, 0.7124], ["O", 0.6632, 0.7324, 0.3911], ["O", 0.4456, 0.88, 0.398], ["O", 0.4207, 0.0298, 0.2106], ["O", 0.9245, 0.4673, 0.8262]]}, "run_times": ["r²SCAN and HSE06 on the channel's crystal in our DFT code (4 atoms): 11 s on 16 vCPUs (Intel Xeon).", "melt, quench and vibrations of the glass with PET-MAD, 6 runs (116 atoms): 917 to 993 s each on 4 vCPUs (Intel Xeon).", "r²SCAN relaxation of the glass in our DFT code, 6 runs (116 atoms): 308 to 1,742 s each on 16 vCPUs (AMD EPYC, Intel Xeon).", "levels of the glass in our DFT code, once with HSE06 and twice with dielectric-dependent PBE0, 6 runs (116 atoms): 641 to 808 s each on 16 vCPUs (AMD EPYC).", "melt and quench of the insulator on the channel with PET-MAD, 10 runs (293 atoms): 1,202 to 4,118 s each on 16 vCPUs (AMD EPYC).", "r²SCAN relaxation of the stack in our DFT code, 10 runs (383 atoms): 450 to 1,464 s each on 16 vCPUs (AMD EPYC, Intel Xeon)."]}